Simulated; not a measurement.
{"formula": "C15H8OCl4", "space_group": "P1", "property": "refractive index and optical absorption", "method": {"name": "r²SCAN+rVV10 by independent particles, moved to HSE06's gap, without excitons, local fields, phonons or spin–orbit coupling", "program": "dft", "known_error": "In our tests on three crystals of molecules or rare-gas atoms the refractive index was 6 to 9% too high, partly because their relaxed cells are denser than the measured ones."}, "notes": ["Local fields, which are strong in a molecule or a molecular ion, would lower the index most along its bonds, and can halve the birefringence, though they hardly changed a carbonate's.", "The onsets rest on HSE06's gap, which is too narrow in such crystals, and leave out excitons, which lower a real edge and so take back much of that error, or reverse it. In our two tests, that gap lay 0.3 and 0.4 eV above the measured edge of absorption.", "The remaining notes are on the crystal's structure and ground state.", "In a crystal of molecules, the gap in r²SCAN+rVV10 was typically 35 to 45% narrower than by G₀W₀ in our tests."], "structure": {"cell": {"a": 3.724, "b": 6.7, "c": 13.606, "alpha": 98.74, "beta": 97.06, "gamma": 92.32}, "sites": [["C", "1a", 0, 0, 0], ["C", "1a", 0.0126, 0.8698, 0.4639], ["C", "1a", 0.0906, 0.864, 0.2619], ["C", "1a", 0.1249, 0.8446, 0.1519], ["C", "1a", 0.1561, 0.0432, 0.4336], ["C", "1a", 0.1936, 0.0377, 0.332], ["C", "1a", 0.6126, 0.4728, 0.9249], ["C", "1a", 0.6407, 0.4365, 0.8228], ["C", "1a", 0.7251, 0.3296, 0.9831], ["C", "1a", 0.7833, 0.2618, 0.7784], ["C", "1a", 0.8694, 0.1507, 0.9411], ["C", "1a", 0.8978, 0.1207, 0.838], ["C", "1a", 0.9134, 0.6951, 0.3951], ["C", "1a", 0.9544, 0.6934, 0.2955], ["C", "1a", 0.9788, 0.0018, 0.0984], ["H", "1a", 0.1306, 0.8749, 0.9608], ["H", "1a", 0.4992, 0.6085, 0.9588], ["H", "1a", 0.7002, 0.3598, 0.0624], ["H", "1a", 0.8066, 0.2385, 0.6991], ["H", "1a", 0.8042, 0.5631, 0.4209], ["H", "1a", 0.8461, 0.1205, 0.1409], ["H", "1a", 0.8774, 0.559, 0.2407], ["H", "1a", 1.0153, 0.9848, 0.8052], ["O", "1a", 0.2604, 0.6939, 0.1123], ["Cl", "1a", 0.2841, 0.2574, 0.5193], ["Cl", "1a", 0.3841, 0.2496, 0.2952], ["Cl", "1a", 0.4874, 0.6121, 0.7485], ["Cl", "1a", 0.9527, 0.8667, 0.587]], "relaxed_in": "r²SCAN+rVV10", "starting_structure": "a measured one from the Crystallography Open Database"}, "values": {"refractive_index_at_long_wavelengths": 1.93, "electronic_permittivity": 3.78, "refractive_index_at_589_nm": 2.06, "refractive_index_at_589_nm_by_polarisation": {"at 13° from a": 1.68, "at 42° from b": 2.0, "at 33° from c": 2.49}, "birefringence_at_long_wavelengths": 0.584, "birefringence_at_589_nm": 0.81, "abbe_number": 7.4, "onset_of_direct_absorption_at_1_per_μm_eV": 3.09, "onset_above_band_gap_eV": 0.1, "onset_of_direct_absorption_at_10_per_μm_eV": 3.1, "direct_absorption_at_589_nm_per_μm": 0, "efficiency_of_an_ideal_solar_cell_0.5_μm_thick_by_direct_absorption_percent": 3.4}, "ground_state": {"method": "r²SCAN+rVV10", "program": "dft", "energy_above_hull_meV_per_atom": 252, "magnetic_order": "none"}, "notes_on_the_results": {"notes": ["Every transition is moved up by 0.65 eV, which makes the least direct gap 3.09 eV, as in HSE06. The band gap in HSE06 is 2.99 eV, and without phonons nothing is absorbed between the two.", "The transition across r²SCAN+rVV10's least direct gap, at Γ, is allowed: its Kane energy 2|p|²/m is 1.42 eV, as a mean over polarisations.", "Some polarisation reaches 1 per μm at 3.09 eV, and at 3.63 eV all of them do, a spread of 0.54 eV. The first polarisation lies at 45° from b and the last at 28° from a, 59° apart.", "Up to 10 eV, the mean ε₂, smoothed by 0.1 eV, has 5 peaks, of which the lowest in energy and the most prominent are 6.5 at 3.3 eV, 1.3 at 4.1 eV, 5.3 at 5.4 eV and 2.5 at 6.1 eV.", "The mean indices, the absorption, its onsets and the efficiency are from n and k averaged over the three principal polarisations, whose permittivities are the eigenvalues of the complex tensor. The electronic permittivity is the mean of those eigenvalues in the static limit, and so needn't be the mean index squared.", "Sunlight (AM1.5G) offers 1.9 mA/cm² above the band gap of 2.99 eV, of which a film 500 nm thick on a mirror, with no reflection at its front, absorbs 1.4 by direct transitions. With only the radiative loss of a perfect absorber with that gap, a film's efficiency would be 3.4%.", "The remaining notes are on the crystal's structure and ground state.", "Its volume ends 7% smaller than in the measured structure from which it began. The calculation leaves out thermal and zero-point expansion."]}, "run_times": {"this_property": ["HSE06 single point with band energies (28 atoms, 36 k-points, bands at 6 k-points): 33 s on 16 vCPUs (AMD EPYC).", "r²SCAN+rVV10 single point with independent-particle optics (28 atoms, 56 k-points, 28-point k-mesh for the optics, 127 bands, k·p interpolation between the k-points): 28 s on 16 vCPUs (AMD EPYC).", "r²SCAN+rVV10 single point with independent-particle optics (28 atoms, 56 k-points, 1 k-point for the optics, 39 empty bands): 28 s on 16 vCPUs (AMD EPYC).", "Together these used 24 vCPU-minutes."]}}